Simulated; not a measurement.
{"formula": "Y8As3TeSe4", "space_group": "R-3m", "property": "relaxed structure and formation energy", "method": {"name": "r²SCAN+rVV10", "program": "dft"}, "notes": ["A learned potential took the relaxation's first steps, and DFT finished it. No distortion of lower symmetry was looked for, except any that an order of spins or orbitals brings, so the crystal may be unstable against one.", "The values with spin–orbit coupling rest on a further run, with no atom moved. All the others leave it out.", "The hull is built from a list of measured and predicted phases of these elements, in the same method. Most of those were relaxed by a learned potential and then loosely by DFT, which in a few left the potential's cell as it was.", "In our tests the cohesive energies of 22 transition metals missed by 0.4 eV per atom on average, and a compound carries its elements' errors in proportion.", "The states at the Fermi level are averaged over about 0.1 eV.", "A label such as Y1 counts that element's sites, in the structure's order.", "Our list of phases has no other structure of this formula, so none was compared."], "structure": {"cell": {"a": 8.253, "c": 20.071}, "sites": [["Y", "6c", 0, 0, 0.2458], ["Y", "18h", 0.1572, 0.8428, 0.084], ["As", "9d", 0.5, 0, 0.5], ["Te", "3b", 0, 0, 0.5], ["Se", "3a", 0, 0, 0], ["Se", "9e", 0.5, 0, 0]], "relaxed_in": "r²SCAN+rVV10", "before_relaxation": {"source": "a calculated one from the Alexandria database", "space_group": "R-3m", "cell": {"a": 8.3, "c": 20.205}, "sites": [["Y", "6c", 0, 0, 0.2457], ["Y", "18h", 0.1577, 0.8423, 0.084], ["As", "9d", 0.5, 0, 0.5], ["Te", "3b", 0, 0, 0.5], ["Se", "3a", 0, 0, 0], ["Se", "9e", 0.5, 0, 0]]}}, "values": {"formation_energy_eV_per_atom": -1.946, "energy_above_hull_meV_per_atom": 22, "cohesive_energy_eV_per_atom": 5.52, "band_gap_eV": 0.0, "states_at_fermi_level_per_eV_per_atom": 0.3, "unenhanced_sommerfeld_coefficient_mJ_per_K2_per_mol_of_atoms": 0.7, "density_g_per_cm3": 5.8, "volume_Å3_per_atom": 24.67, "magnetic_order": "none", "formation_energy_with_spin_orbit_eV_per_atom": -1.944, "band_gap_with_spin_orbit_eV": 0.0, "states_at_fermi_level_with_spin_orbit_per_eV_per_atom": 0.3, "dimensions_of_bonding": 3, "is_polar": false, "nearest_neighbours_Å": {"Y–Se": 2.81, "Y–As": 2.85, "Y–Te": 3.02}, "neighbours": {"Y1": "3 As at 2.86 Å and 3 Se at 2.96 Å [YAs₃Se₃ octahedron]", "Y2": "3 Se (1 at 2.81 and 2 at 2.98 Å), 2 As at 2.85 Å and 1 Te at 3.02 Å [YSe₃As₂Te octahedron, angles 87 to 93°]", "As": "6 Y (4 at 2.85 and 2 at 2.86 Å)", "Te": "6 Y at 3.02 Å", "Se1": "6 Y at 2.81 Å", "Se2": "6 Y (2 at 2.96 and 4 at 2.98 Å)"}, "shortest_distances_of_other_pairs_Å": {"Y–Y": 3.89}, "lowest_mixture_of_other_formulas": [{"formula": "Y2AsSe", "space_group": "I4_1/amd", "share_of_atoms": 0.75, "formation_energy_eV_per_atom": -2.007, "structure_is_by_analogy": true}, {"formula": "Y2TeSe", "space_group": "P6_3/mmc", "share_of_atoms": 0.25, "formation_energy_eV_per_atom": -1.85, "structure_is_by_analogy": true}], "energy_above_that_mixture_meV_per_atom": 22}, "notes_on_the_results": {"notes": ["Through its 3 As and 3 Se, Y1 shares edges with 12 Y, and corners with 6 Y (Y–As/Se–Y 180°). Through its 2 As, 1 Te and 3 Se, Y2 shares edges with 12 Y, and corners with 6 Y (Y–Se/As/Te–Y 180°).", "The formation energy is relative to hcp Y (ferromagnetic in r²SCAN+rVV10, unlike the real metal; the moments lower that metal by about 40 meV per Y atom), grey As, trigonal Te and trigonal Se.", "No lower state came from starting with parallel or opposed spins."], "on_the_method": {"known_error": "On compounds with a large volume per atom in our tests, it missed measured formation enthalpies by 0.06 eV per atom and volumes by 1.7% on average. Its competing phases and elements may have used any of our builds. Put on one zero, their energies agreed within 0.13 meV per atom in nine of ten, but about one magnetic run in fifty ended in another state."}}, "run_times": {"relaxation_and_ground_state": ["The learned potential PET-MAD, first guess at the structure, which DFT may not use (16 atoms): 18 s on 4 vCPUs (Intel Xeon).", "r²SCAN+rVV10 single point, 3 runs (16 atoms): from 13 s (98 k-points, light settings) to 24 s (3×3×3 k-mesh, spin-polarised) on 4 vCPUs (AMD EPYC), summing to 52 s.", "r²SCAN+rVV10 single point, 10 runs: from 8 s to 28 s (both of those: 16 atoms, 108 k-points, spin-polarised, light settings) on 16 vCPUs, summing to 2.8 min.", "r²SCAN+rVV10 relaxation (16 atoms, 98 k-points, 5 steps): 14 s on 16 vCPUs (AMD EPYC).", "r²SCAN+rVV10 single point with band energies (16 atoms, 5×5×5 k-mesh, bands at 65 k-points): 22 s on 16 vCPUs (AMD EPYC).", "r²SCAN+rVV10 single point with density of states (16 atoms, 4×4×4 k-mesh, 8×8×8 k-mesh for the density of states): 19 s on 16 vCPUs (AMD EPYC).", "r²SCAN+rVV10+SOC single point with density of states (16 atoms, 4×4×4 k-mesh, 8×8×8 k-mesh for the density of states): 46 s on 16 vCPUs (Intel Xeon).", "Together these used 76 vCPU-minutes."]}}